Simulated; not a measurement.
{"formula": "Sc2Ni2In", "space_group": "P4/mbm", "property": "vacancy", "of": {"defect": "Ni vacancy", "charge": 0}, "method": {"name": "r²SCAN supercell, relaxed in a fixed cell", "program": "dft", "known_error": "In 25 pure metals the vacancy's energy was 0.3 eV from the measured one on average and up to 1.1 eV off; no alloy or metallic compound was checked, and of magnetic compounds only two oxides, whose O vacancies were 0.3 and 0.9 eV too high."}, "notes": ["It is in a supercell of 60 atoms that repeats every 10.1 Å.", "In the compound the chemical potential of Ni is at most its element's, and wherever it is lower, the vacancy costs less by as much.", "The remaining notes are on the crystal's structure and ground state.", "A real form can lie above another if it is made at high pressure or temperature. DFT can also misrank two forms, as r²SCAN puts rutile above anatase, and hcp Co above bcc."], "caution": "The crystal's structure or ground state is in some doubt; see the notes after the results.", "values": {"formation_energy_with_its_atom_put_in_its_element_eV": 0.74, "the_same_with_no_atom_moved_eV": 0.79, "element_as": "ferromagnetic fcc Ni (space group Fm-3m)", "change_of_net_moment_muB": 0.0}, "structure": {"cell": {"a": 7.143, "c": 3.31}, "sites": [["Sc", "4g", 0.1706, 0.6706, 0], ["Ni", "4h", 0.3773, 0.8773, 0.5], ["In", "2b", 0, 0, 0.5]], "relaxed_in": "r²SCAN", "starting_structure": "a calculated one from the Materials Project"}, "ground_state": {"method": "r²SCAN", "program": "dft", "energy_above_hull_meV_per_atom": 14, "magnetic_order": "none"}, "notes_on_the_results": {"notes": ["Relaxing moves the nearest atoms: 1 Ni by 0.04 Å inwards; 6 Sc by under 0.01 Å; 2 In by 0.05 Å outwards.", "A learned potential (PET-OMat) gave DFT its first guess, and found no other low minimum by pushing the atoms around this vacancy.", "The remaining notes are on the crystal's structure and ground state.", "Another structure of this formula, one built by analogy with a form of Lu₂Ni₂In, in space group Cmmm, lies 9 meV per atom below the crystal."]}, "run_times": {"this_property": ["The learned potential PET-OMat, relaxations of a supercell with a vacancy (59 atoms, 1 defect position): 24 s on 16 vCPUs (AMD EPYC).", "r²SCAN relaxation in a fixed cell, 2 runs (16 k-points, 4 steps): 1.8 min (60 atoms) and 2.0 min (59 atoms) on 4 vCPUs (Intel Xeon).", "r²SCAN single point, 6 runs: from 6 s (10 atoms, 96 k-points) to 13 min (59 atoms, 147 k-points) on 4 vCPUs, summing to 19 min.", "Together these used 97 vCPU-minutes.", "Its runs, timed or not, include those on the perfect crystal, but not any shared ones behind its element's energy."]}}